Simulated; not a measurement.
{"formula": "FrMnMo2O8", "space_group": "C2/m", "property": "relaxed structure and formation energy", "method": {"name": "r²SCAN+U (U = 1.7 eV on Mn and 2.7 eV on Mo)", "program": "dft", "known_error": "On oxides and halides with a U in our tests, it missed measured formation enthalpies by 0.03 eV per atom and volumes by 1% on average."}, "notes": ["DFT took every step of the relaxation. No distortion of lower symmetry was looked for, except any that an order of spins or orbitals brings, so the crystal may be unstable against one.", "The values with spin–orbit coupling rest on a further run, with no atom moved and the spins started along c. All the others leave it out.", "The hull is built from a list of measured and predicted phases of these elements, in the same method. Most of those were relaxed by a learned potential and then loosely by DFT, which in a few left the potential's cell as it was.", "The energies of the metals with a U, and of O₂, F₂ and Cl₂, each have a shift that is fitted to measured formation enthalpies.", "A label such as O1 counts that element's sites, in the structure's order.", "The formation energy is relative to bcc Fr (a calculated form, as the solid has never been made), Mn's fitted energy, Mo's fitted energy and O₂'s fitted energy.", "Our list of phases has no other structure of this formula, so none was compared.", "Nearly all the compounds of Fr from which the hull is built are copies of like elements' compounds, so a missing competing phase is likelier than usual.", "Francium has no stable isotope, so this crystal is radioactive.", "Its gap is called direct or indirect in the zone of the magnetic cell, which is twice as large as the crystal's primitive cell and folds its bands.", "In our tests on oxides, the gap in r²SCAN with a U missed measured ones by 0.5 eV on average, and was about as often too wide as too narrow.", "r²SCAN+U can choose the wrong magnetic order, or give one to a crystal that really has none."], "caution": "Some of these results are doubtful; see the notes after them.", "values": {"formation_energy_eV_per_atom": -2.038, "energy_above_hull_meV_per_atom": 3, "band_gap_eV": 1.74, "gap_is_direct": false, "least_direct_gap_eV": 1.76, "density_g_per_cm3": 4.19, "volume_Å3_per_atom": 19.73, "magnetic_order": "antiferromagnetic", "kind_of_order_is_decided_in_this_method": true, "net_moment_μB_per_formula_unit": 0.0, "formation_energy_with_spin_orbit_eV_per_atom": -2.037, "band_gap_with_spin_orbit_eV": 1.73, "dimensions_of_bonding": 3, "is_polar": false, "nearest_neighbours_Å": {"Mo–O": 1.73, "Mn–O": 1.92, "Fr–O": 3.29}, "neighbours": {"Fr": "10 O (4 at 3.29, 2 at 3.31 and 4 at 3.47 Å)", "Mn": "6 O (4 at 1.92 and 2 at 2.17 Å) [MnO₆ octahedron, uneven bonds]", "Mo": "4 O (1 at 1.73, 1 at 1.74 and 2 at 1.80 Å) [MoO₄ tetrahedron]", "O1": "1 Mo at 1.74 Å and 1 Mn at 2.17 Å (Mo–O–Mn 161°)", "O2": "1 Mo at 1.73 Å and 3 Fr (1 at 3.31 and 2 at 3.47 Å)", "O3": "1 Mo at 1.80 Å, 1 Mn at 1.92 Å (Mo–O–Mn 142°) and 1 Fr at 3.29 Å"}, "shortest_distances_of_other_pairs_Å": {"Mn–Mo": 3.52}, "lowest_mixture_of_other_formulas": [{"formula": "Fr2Mo3O10", "space_group": "C2/c", "share_of_atoms": 0.625, "formation_energy_eV_per_atom": -2.072, "structure_is_by_analogy": true}, {"formula": "MnMoO4", "space_group": "P2/c", "share_of_atoms": 0.25, "formation_energy_eV_per_atom": -2.067, "structure_is_from": "the Materials Project"}, {"formula": "MnO2", "space_group": "P4_2/mnm", "share_of_atoms": 0.125, "formation_energy_eV_per_atom": -1.836, "structure_is_from": "the Materials Project"}], "energy_above_that_mixture_meV_per_atom": 3}, "structure": {"cell": {"a": 9.719, "b": 5.662, "c": 8.607, "beta": 91}, "sites": [["Fr", "2a", 0, 0, 0], ["Mn", "2c", 0, 0, 0.5], ["Mo", "4i", 0.3639, 0, 0.686], ["O", "4i", 0.2161, 0, 0.5698], ["O", "4i", 0.3212, 0, 0.88], ["O", "8j", 0.0343, 0.2388, 0.3471]], "relaxed_in": "r²SCAN+U (U = 1.7 eV on Mn and 2.7 eV on Mo)", "before_relaxation": {"source": "a guess, made by putting other elements into another crystal's structure, with its cell estimated from like compounds, by learned potentials and a fit to DFT's volumes", "space_group": "C2/m", "cell": {"a": 9.616, "b": 5.717, "c": 8.166, "beta": 90.53}, "sites": [["Fr", "2a", 0, 0, 0], ["Mn", "2c", 0, 0, 0.5], ["Mo", "4i", 0.3623, 0, 0.6948], ["O", "4i", 0.212, 0, 0.5714], ["O", "4i", 0.3186, 0, 0.9001], ["O", "8j", 0.0346, 0.2397, 0.3393]]}}, "notes_on_the_results": {"notes": ["Through its 6 O, Mn shares corners with 6 Mo. Through its 4 O, Mo shares corners with 3 Mn. That count leaves out Fr.", "The MnMoO₄ in the mixture lies 17 meV per atom below a measured form, which is in space group C2/m (COD 1527061).", "The relaxed crystal is itself among the listed phases, one built by analogy with a form of CsMnMo₂O₈.", "Occupations of the d shells' natural orbitals, out of 1 for each spin, with U = 1.7 eV on Mn and 2.7 eV on Mo: Mn, majority 0.99 × 3, 0.97, 0.42 and minority 0.24, 0.14, 0.09, 0.06 × 2; Mo, majority 0.42, 0.41, 0.40, 0.39, 0.37 and minority 0.41, 0.40 × 2, 0.39, 0.37.", "The electrons with a U may settle in several states, and this is the lowest that a search found in this cell."]}, "run_times": {"relaxation_and_ground_state": ["r²SCAN+U single point, 8 runs (spin-polarised): from 39 s (12 atoms, 48 k-points, light settings) to 68 s (24 atoms, 12 k-points, light settings) on 4 vCPUs (Intel Xeon), summing to 6.5 min.", "r²SCAN+U single point, 8 runs (spin-polarised): from 18 s (24 atoms, 25 k-points, light settings) to 94 s (24 atoms, 96 k-points) on 16 vCPUs (Intel Xeon), summing to 4.9 min.", "r²SCAN+U search for the lowest filling of the orbitals, 2 runs (spin-polarised, light settings): 42 s (24 atoms, 6 k-points) and 83 s (12 atoms, 16 k-points) on 4 vCPUs (Intel Xeon).", "r²SCAN+U relaxation (12 atoms, 48 k-points, spin-polarised, 7 steps): 69 s on 16 vCPUs (Intel Xeon).", "r²SCAN+U single point with band energies, 3 runs (24 atoms, spin-polarised): from 28 s (12 k-points, bands at 14 k-points) to 1.9 min (96 k-points, bands at 106 k-points) on 16 vCPUs (Intel Xeon), summing to 3.5 min.", "r²SCAN+U+SOC single point with band energies (24 atoms, 12 k-points, bands at 14 k-points): 3.5 min on 16 vCPUs (Intel Xeon).", "Together these used 4.0 vCPU-hours."]}}